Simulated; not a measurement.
{"formula": "BaIrV2O8", "space_group": "P-3", "property": "magnetic ordering temperature, exchange couplings and magnons", "method": {"name": "r²SCAN fit to collinear orders' energies, with a classical Monte Carlo", "program": "The DFT code and UppASD 6.0.2", "known_error": "On insulators in our tests, it came within a quarter of the measured ordering temperature for 8 of 17, and was mostly too high."}, "notes": ["These values belong to the calculated collinear order, which may well not be the real one, and another order would have others.", "The couplings are from the energies of collinear orders, with the relaxed crystal held. 6 runs were made, in cells of up to 24 atoms. The k-meshes have 48 to 75 points.", "They are fitted to E = −Σ J e·e over pairs of unit vectors, so a positive J favours parallel spins. There are 3 couplings, out to 9.0 Å, which take in those of longer bonds. The fit has no separate term for one bond within that reach, at 9.05 Å, so its coupling is either missing or taken in by others. They have as many terms as there are energies, so nothing tests the fit.", "The magnons are from linear spin-wave theory without anisotropy.", "The Curie–Weiss temperature is much rougher than an ordering temperature, and can have the wrong sign where couplings compete.", "A coupling's neighbours are the number of such pairs that an atom of its first site has, on average.", "With the same couplings, quantum spins S would have mean-field and Curie–Weiss temperatures (S + 1)/S times as large as these classical ones.", "The values leave out spin–orbit coupling.", "The remaining notes are on the crystal's structure and ground state.", "The ground state's two gaps alone don't show whether spin–orbit coupling has inverted the bands.", "The magnetic orders were compared without spin–orbit coupling, which is strong on Ir, and can change which is lowest.", "r²SCAN can choose the wrong magnetic order, or give one to a crystal that really has none."], "caution": "The crystal's structure or ground state is in some doubt; see the notes after the results.", "values": {"neel_temperature_K": 13, "mean_field_temperature_K": 20, "curie_weiss_temperature_K": 18, "model_keeps_the_order": true, "magnon_bandwidth_meV": 15, "fastest_magnon_speed_km_per_s": 1.4, "slowest_magnon_speed_km_per_s": 0.63, "mean_spins_with_what_they_induce_μB": {"Ir": 1.0}, "chief_couplings": [{"pair": "Ir–Ir", "distance_Å": 5.27, "neighbours": 6, "spins": "parallel", "J_meV": 0.81}, {"pair": "Ir–Ir", "distance_Å": 7.35, "neighbours": 2, "spins": "opposed", "J_meV": -0.07}, {"pair": "Ir–Ir", "distance_Å": 9.05, "neighbours": 6, "spins": "opposed", "J_meV": -0.02}]}, "structure": {"cell": {"a": 5.269, "c": 7.353}, "sites": [["Ba", "1a", 0, 0, 0], ["Ir", "1b", 0, 0, 0.5], ["V", "2d", "1/3", "2/3", 0.2706], ["O", "2d", "1/3", "2/3", 0.0459], ["O", "6g", 0.0616, 0.3189, 0.3352]], "relaxed_in": "r²SCAN", "starting_structure": "a calculated one from the Alexandria database"}, "ground_state": {"method": "r²SCAN", "program": "dft", "energy_above_hull_meV_per_atom": 59, "magnetic_order": "antiferromagnetic", "kind_of_order_is_decided_in_this_method": false}, "notes_on_the_results": {"notes": ["All of one atom's couplings add up to: Ir +5.13 meV. In such a sum each counts as positive where it favours this order. In the model, parallel spins lie 0.28 meV per spin above this order, with the structure held.", "In the model this order is stable against every small turn, so no spiral, canting or other order lies lower.", "The remaining notes are on the crystal's structure and ground state.", "The magnetic order is undecided, since the lowest states are too close to rank with confidence.", "Without a U, the gap in r²SCAN of a compound with moments on an open d shell can be several times too narrow.", "Spin–orbit coupling takes the ground state's largest spin moment from 0.45 to 0.17 μB."]}, "run_times": {"this_property": ["r²SCAN single point, 6 runs (24 atoms, spin-polarised): from 13 s (75 k-points) to 32 s (72 k-points) on 16 vCPUs (AMD EPYC), summing to 2.2 min.", "UppASD, classical Heisenberg Monte Carlo temperature scan with the model's ground state and spin waves (2 spins and 14 couplings per cell, supercells of some thousands of spins): 25 s on 16 vCPUs (AMD EPYC).", "Together these used 42 vCPU-minutes."]}}